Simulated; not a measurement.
{"material": "amorphous Hf₁O₁.₇₁N₀.₁₉ on GaN", "family": "amorphous insulators on GaN and silicon carbide", "design": {"channel": "GaN", "host": "Hf", "guest": null, "share": 0.2, "nitrogen": 0.1}, "what": "one periodic stack of amorphous Hf₁O₁.₇₁N₀.₁₉ and GaN(0001), with two interfaces", "formula": "Ga120Hf37H18N128O71", "method": "Quenched from the melt with the learned potential PET-MAD, and partly relaxed in r²SCAN with the channel's inner planes held. The barriers use this stack's line-up, HSE06 edges for the channel, and dielectric-dependent PBE0 edges for the vibrating glass. The channel is two mirrored halves, whose backs are capped with hydrogen and face each other across a gap.", "check_against_measurements": {"summary": "Barriers for holes were compared with 18 photoemission values from three groups, mostly of simple oxides on GaN. A change of insulator within one group's values was 0.63 eV off, against 1.03 eV for predicting no change, but among the metal oxides alone it was hardly better than predicting no change. Barriers for electrons failed the same check (1.6 eV off, no better than no change), and oxynitrides, the interface's own dipole and the other properties are unchecked.", "properties": {"barrier for holes": {"bar": "missed, with an error in a change of 0.63 eV, where 0.5 was allowed and predicting no change gives 1.03", "least_change_taken_as_resolved": "0.65 eV"}}, "failed": {"barrier for electrons": "an error in a change of 1.63 eV, against a bar of 0.50 and 1.60 for predicting no change"}}, "known_limit": "Against 12 measured cases on GaN and SiC, ten of this method's conduction edges were within about 0.8 eV, as often high as low. MgO's was about 3 eV too low, and that of an oxide of Al and Ti 1.5 eV too high. So a change in the barrier for electrons between insulators was no better than predicting none.", "caveats": ["By our own rule, a cell is partly crystallised if its cations' strongest Bragg peak is over half a perfect crystal's. Glassy ones have 0.15 to 0.4 of it, and some lie between.", "The hybrid's gaps of these glasses can miss those of real films by about 2 eV either way. Silica's is 9.9 eV against a measured 8.9 (Afanas'ev and Stesmans, 2000), and MgO's barriers on GaN are 2.3 eV for holes and 0.1 for electrons, against a measured 1.2 and 2.8 (Supardan and colleagues, 2019)."], "against_photoemission": "This very pair wasn't compared. In the check's HfO₂ on GaN, the barrier for holes is 0.31 eV above the median of 2 series of measurements (whose values span 1.3 eV). Nitrogen moves the valence edge, and this design may miss by another amount.", "quench_ps": 13.8, "partly_crystallised": false, "strongest_bragg_peak_of_the_cations": 0.378, "barriers_ev": {"electrons": 1.735, "holes": 0.408}, "r2scan_gap_at_one_k_point_ev": 1.831, "largest_force_left_ev_angstrom": 0.1, "structure_from_learned_potential": {"lattice_angstrom": [[9.567, 5.524, 0.0], [-9.567, 5.524, 0.0], [0.0, 0.0, 44.31]], "sites_fractional": [["Ga", 0.0059, 0.5027, 0.6324], ["Ga", 0.1656, 0.8369, 0.6303], ["Ga", 0.9979, 0.0051, 0.633], ["Ga", 0.1641, 0.334, 0.6308], ["Ga", 0.3329, 0.6692, 0.6315], ["Ga", 0.3279, 0.1682, 0.6332], ["Ga", 0.5028, 0.5073, 0.6323], ["Ga", 0.6669, 0.8349, 0.6332], ["Ga", 0.4949, 0.0007, 0.6341], ["Ga", 0.6572, 0.3326, 0.6323], ["Ga", 0.8353, 0.667, 0.6329], ["Ga", 0.8263, 0.1669, 0.6318], ["N", 0.1677, 0.6702, 0.6172], ["N", 0.334, 0.0062, 0.6182], ["N", 0.1643, 0.1678, 0.6178], ["N", 0.3336, 0.5024, 0.6182], ["N", 0.5008, 0.8368, 0.6191], ["N", 0.4929, 0.3362, 0.618], ["N", 0.6703, 0.6708, 0.6184], ["N", 0.8302, 0.0012, 0.6183], ["N", 0.6595, 0.1672, 0.6182], ["N", 0.8328, 0.4975, 0.6199], ["N", 0.9962, 0.8368, 0.6185], ["N", 0.9957, 0.3327, 0.6183], ["Ga", 0.167, 0.6671, 0.5737], ["Ga", 0.3345, 0.0016, 0.5744], ["Ga", 0.1666, 0.1663, 0.5741], ["Ga", 0.3339, 0.5004, 0.5742], ["Ga", 0.5007, 0.8344, 0.5747], ["Ga", 0.4986, 0.3334, 0.5743], ["Ga", 0.6674, 0.6675, 0.5744], ["Ga", 0.833, 0.9998, 0.5745], ["Ga", 0.6652, 0.1663, 0.5745], ["Ga", 0.8332, 0.4994, 0.5749], ["Ga", 0.999, 0.834, 0.5744], ["Ga", 0.999, 0.333, 0.5742], ["N", 0.0, 0.5, 0.5601], ["N", 0.1667, 0.8333, 0.5601], ["N", 0.0, 0.0, 0.5601], ["N", 0.1667, 0.3333, 0.5601], ["N", 0.3333, 0.6667, 0.5601], ["N", 0.3333, 0.1667, 0.5601], ["N", 0.5, 0.5, 0.5601], ["N", 0.6667, 0.8333, 0.5601], ["N", 0.5, 0.0, 0.5601], ["N", 0.6667, 0.3333, 0.5601], ["N", 0.8333, 0.6667, 0.5601], ["N", 0.8333, 0.1667, 0.5601], ["Ga", 0.0, 0.5, 0.516], ["Ga", 0.1667, 0.8333, 0.516], ["Ga", 0.0, 0.0, 0.516], ["Ga", 0.1667, 0.3333, 0.516], ["Ga", 0.3333, 0.6667, 0.516], ["Ga", 0.3333, 0.1667, 0.516], ["Ga", 0.5, 0.5, 0.516], ["Ga", 0.6667, 0.8333, 0.516], ["Ga", 0.5, 0.0, 0.516], ["Ga", 0.6667, 0.3333, 0.516], ["Ga", 0.8333, 0.6667, 0.516], ["Ga", 0.8333, 0.1667, 0.516], ["N", 0.1667, 0.6667, 0.5015], ["N", 0.3333, 1.0, 0.5015], ["N", 0.1667, 0.1667, 0.5015], ["N", 0.3333, 0.5, 0.5015], ["N", 0.5, 0.8333, 0.5015], ["N", 0.5, 0.3333, 0.5015], ["N", 0.6667, 0.6667, 0.5015], ["N", 0.8333, 1.0, 0.5015], ["N", 0.6667, 0.1667, 0.5015], ["N", 0.8333, 0.5, 0.5015], ["N", 0.0, 0.8333, 0.5015], ["N", 1.0, 0.3333, 0.5015], ["Ga", 0.1667, 0.6667, 0.4574], ["Ga", 0.3333, 1.0, 0.4574], ["Ga", 0.1667, 0.1667, 0.4574], ["Ga", 0.3333, 0.5, 0.4574], ["Ga", 0.5, 0.8333, 0.4574], ["Ga", 0.5, 0.3333, 0.4574], ["Ga", 0.6667, 0.6667, 0.4574], ["Ga", 0.8333, 1.0, 0.4574], ["Ga", 0.6667, 0.1667, 0.4574], ["Ga", 0.8333, 0.5, 0.4574], ["Ga", 0.0, 0.8333, 0.4574], ["Ga", 1.0, 0.3333, 0.4574], ["N", 0.0, 0.5, 0.4429], ["N", 0.1667, 0.8333, 0.4429], ["N", 0.0, 0.0, 0.4429], ["N", 0.1667, 0.3333, 0.4429], ["N", 0.3333, 0.6667, 0.4429], ["N", 0.3333, 0.1667, 0.4429], ["N", 0.5, 0.5, 0.4429], ["N", 0.6667, 0.8333, 0.4429], ["N", 0.5, 0.0, 0.4429], ["N", 0.6667, 0.3333, 0.4429], ["N", 0.8333, 0.6667, 0.4429], ["N", 0.8333, 0.1667, 0.4429], ["Ga", 0.0, 0.5, 0.3988], ["Ga", 0.1667, 0.8333, 0.3988], ["Ga", 0.0, 0.0, 0.3988], ["Ga", 0.1667, 0.3333, 0.3988], ["Ga", 0.3333, 0.6667, 0.3988], ["Ga", 0.3333, 0.1667, 0.3988], ["Ga", 0.5, 0.5, 0.3988], ["Ga", 0.6667, 0.8333, 0.3988], ["Ga", 0.5, 0.0, 0.3988], ["Ga", 0.6667, 0.3333, 0.3988], ["Ga", 0.8333, 0.6667, 0.3988], ["Ga", 0.8333, 0.1667, 0.3988], ["N", 0.1667, 0.6667, 0.3843], ["N", 0.3333, 1.0, 0.3843], ["N", 0.1667, 0.1667, 0.3843], ["N", 0.3333, 0.5, 0.3843], ["N", 0.5, 0.8333, 0.3843], ["N", 0.5, 0.3333, 0.3843], ["N", 0.6667, 0.6667, 0.3843], ["N", 0.8333, 1.0, 0.3843], ["N", 0.6667, 0.1667, 0.3843], ["N", 0.8333, 0.5, 0.3843], ["N", 0.0, 0.8333, 0.3843], ["N", 1.0, 0.3333, 0.3843], ["H", 0.3333, 1.0, 0.3613], ["H", 0.1667, 0.1667, 0.3613], ["H", 0.3333, 0.5, 0.3613], ["H", 0.5, 0.8333, 0.3613], ["H", 0.6667, 0.6667, 0.3613], ["H", 0.6667, 0.1667, 0.3613], ["H", 0.8333, 0.5, 0.3613], ["H", 0.0, 0.8333, 0.3613], ["H", 1.0, 0.3333, 0.3613], ["Ga", 0.0014, 0.4987, 0.0007], ["Ga", 0.1705, 0.8318, 0.0018], ["Ga", 0.0002, 0.9975, 0.0013], ["Ga", 0.166, 0.3297, 0.0008], ["Ga", 0.3287, 0.6617, 0.0046], ["Ga", 0.3333, 0.1621, 0.0001], ["Ga", 0.5003, 0.4967, 0.9982], ["Ga", 0.6645, 0.829, 0.9971], ["Ga", 0.4984, 0.9964, 0.9999], ["Ga", 0.6679, 0.333, 0.0013], ["Ga", 0.8335, 0.6648, 0.9999], ["Ga", 0.8319, 0.1634, 0.0002], ["N", 0.163, 0.6631, 0.0166], ["N", 0.3345, 0.9985, 0.0155], ["N", 0.1651, 0.1642, 0.0148], ["N", 0.3337, 0.4946, 0.0145], ["N", 0.5007, 0.829, 0.0146], ["N", 0.4998, 0.3317, 0.0139], ["N", 0.667, 0.665, 0.0134], ["N", 0.8306, 0.9932, 0.0141], ["N", 0.6653, 0.165, 0.0152], ["N", 0.8352, 0.5005, 0.0144], ["N", 0.9993, 0.8307, 0.0145], ["N", 0.0003, 0.3315, 0.0144], ["Ga", 0.1656, 0.6663, 0.0598], ["Ga", 0.3341, 0.0003, 0.0589], ["Ga", 0.1666, 0.1663, 0.0588], ["Ga", 0.3339, 0.4986, 0.0588], ["Ga", 0.5016, 0.8339, 0.0586], ["Ga", 0.5, 0.3334, 0.0582], ["Ga", 0.6667, 0.667, 0.0578], ["Ga", 0.8324, 0.9985, 0.0583], ["Ga", 0.6664, 0.1663, 0.0587], ["Ga", 0.8338, 0.5004, 0.0587], ["Ga", 0.9996, 0.8328, 0.0587], ["Ga", 0.9999, 0.3329, 0.0586], ["N", 0.0, 0.5, 0.0731], ["N", 0.1667, 0.8333, 0.0731], ["N", 0.0, 0.0, 0.0731], ["N", 0.1667, 0.3333, 0.0731], ["N", 0.3333, 0.6667, 0.0731], ["N", 0.3333, 0.1667, 0.0731], ["N", 0.5, 0.5, 0.0731], ["N", 0.6667, 0.8333, 0.0731], ["N", 0.5, 0.0, 0.0731], ["N", 0.6667, 0.3333, 0.0731], ["N", 0.8333, 0.6667, 0.0731], ["N", 0.8333, 0.1667, 0.0731], ["Ga", 0.0, 0.5, 0.1172], ["Ga", 0.1667, 0.8333, 0.1172], ["Ga", 0.0, 0.0, 0.1172], ["Ga", 0.1667, 0.3333, 0.1172], ["Ga", 0.3333, 0.6667, 0.1172], ["Ga", 0.3333, 0.1667, 0.1172], ["Ga", 0.5, 0.5, 0.1172], ["Ga", 0.6667, 0.8333, 0.1172], ["Ga", 0.5, 0.0, 0.1172], ["Ga", 0.6667, 0.3333, 0.1172], ["Ga", 0.8333, 0.6667, 0.1172], ["Ga", 0.8333, 0.1667, 0.1172], ["N", 0.1667, 0.6667, 0.1317], ["N", 0.3333, 1.0, 0.1317], ["N", 0.1667, 0.1667, 0.1317], ["N", 0.3333, 0.5, 0.1317], ["N", 0.5, 0.8333, 0.1317], ["N", 0.5, 0.3333, 0.1317], ["N", 0.6667, 0.6667, 0.1317], ["N", 0.8333, 1.0, 0.1317], ["N", 0.6667, 0.1667, 0.1317], ["N", 0.8333, 0.5, 0.1317], ["N", 0.0, 0.8333, 0.1317], ["N", 1.0, 0.3333, 0.1317], ["Ga", 0.1667, 0.6667, 0.1758], ["Ga", 0.3333, 1.0, 0.1758], ["Ga", 0.1667, 0.1667, 0.1758], ["Ga", 0.3333, 0.5, 0.1758], ["Ga", 0.5, 0.8333, 0.1758], ["Ga", 0.5, 0.3333, 0.1758], ["Ga", 0.6667, 0.6667, 0.1758], ["Ga", 0.8333, 1.0, 0.1758], ["Ga", 0.6667, 0.1667, 0.1758], ["Ga", 0.8333, 0.5, 0.1758], ["Ga", 0.0, 0.8333, 0.1758], ["Ga", 1.0, 0.3333, 0.1758], ["N", 0.0, 0.5, 0.1903], ["N", 0.1667, 0.8333, 0.1903], ["N", 0.0, 0.0, 0.1903], ["N", 0.1667, 0.3333, 0.1903], ["N", 0.3333, 0.6667, 0.1903], ["N", 0.3333, 0.1667, 0.1903], ["N", 0.5, 0.5, 0.1903], ["N", 0.6667, 0.8333, 0.1903], ["N", 0.5, 0.0, 0.1903], ["N", 0.6667, 0.3333, 0.1903], ["N", 0.8333, 0.6667, 0.1903], ["N", 0.8333, 0.1667, 0.1903], ["Ga", 0.0, 0.5, 0.2345], ["Ga", 0.1667, 0.8333, 0.2345], ["Ga", 0.0, 0.0, 0.2345], ["Ga", 0.1667, 0.3333, 0.2345], ["Ga", 0.3333, 0.6667, 0.2345], ["Ga", 0.3333, 0.1667, 0.2345], ["Ga", 0.5, 0.5, 0.2345], ["Ga", 0.6667, 0.8333, 0.2345], ["Ga", 0.5, 0.0, 0.2345], ["Ga", 0.6667, 0.3333, 0.2345], ["Ga", 0.8333, 0.6667, 0.2345], ["Ga", 0.8333, 0.1667, 0.2345], ["N", 0.1667, 0.6667, 0.2489], ["N", 0.3333, 1.0, 0.2489], ["N", 0.1667, 0.1667, 0.2489], ["N", 0.3333, 0.5, 0.2489], ["N", 0.5, 0.8333, 0.2489], ["N", 0.5, 0.3333, 0.2489], ["N", 0.6667, 0.6667, 0.2489], ["N", 0.8333, 1.0, 0.2489], ["N", 0.6667, 0.1667, 0.2489], ["N", 0.8333, 0.5, 0.2489], ["N", 0.0, 0.8333, 0.2489], ["N", 1.0, 0.3333, 0.2489], ["H", 0.3333, 1.0, 0.2719], ["H", 0.1667, 0.1667, 0.2719], ["H", 0.3333, 0.5, 0.2719], ["H", 0.5, 0.8333, 0.2719], ["H", 0.6667, 0.6667, 0.2719], ["H", 0.6667, 0.1667, 0.2719], ["H", 0.8333, 0.5, 0.2719], ["H", 0.0, 0.8333, 0.2719], ["H", 1.0, 0.3333, 0.2719], ["O", 0.3157, 0.2706, 0.9005], ["Hf", 0.914, 0.244, 0.8831], ["Hf", 0.8301, 0.0213, 0.702], ["Hf", 0.4636, 0.8048, 0.9397], ["Hf", 0.4458, 0.6187, 0.7648], ["O", 0.1175, 0.7789, 0.7246], ["O", 0.3106, 0.1597, 0.9598], ["O", 0.3664, 0.1536, 0.7915], ["O", 0.3809, 0.9142, 0.7319], ["O", 0.5738, 0.7785, 0.7889], ["O", 0.8343, 0.4818, 0.8583], ["O", 0.7798, 0.1385, 0.672], ["O", 0.2016, 0.299, 0.8011], ["O", 0.6979, 0.3434, 0.9593], ["O", 0.1602, 0.8241, 0.9611], ["Hf", 0.8007, 0.3532, 0.8185], ["O", 0.8445, 0.6522, 0.6749], ["N", 0.122, 0.8173, 0.7841], ["Hf", 0.1871, 0.1792, 0.9325], ["O", 0.3831, 0.5114, 0.8344], ["O", 0.0741, 0.5225, 0.734], ["O", 0.8572, 0.6499, 0.7352], ["O", 0.2417, 0.6298, 0.8528], ["Hf", 0.6572, 0.1603, 0.9389], ["Hf", 0.468, 0.3484, 0.6994], ["O", 0.1642, 0.3432, 0.6722], ["O", 0.3354, 0.6638, 0.7303], ["O", 0.9122, 0.0005, 0.8445], ["O", 0.6115, 0.4806, 0.7281], ["Hf", 0.9952, 0.8533, 0.7555], ["Hf", 0.4885, 0.8206, 0.7035], ["O", 0.0462, 0.2892, 0.8469], ["O", 0.7783, 0.0238, 0.7988], ["Hf", 0.4381, 0.6741, 0.8683], ["O", 0.5168, 0.1368, 0.9016], ["N", 0.9777, 0.202, 0.7248], ["Hf", 0.9538, 0.5835, 0.7034], ["N", 0.8189, 0.1438, 0.9589], ["Hf", 0.6551, 0.6386, 0.9292], ["O", 0.308, 0.3792, 0.7185], ["Hf", 0.4866, 0.1041, 0.7641], ["O", 0.3013, 0.6545, 0.9631], ["Hf", 0.2474, 0.9559, 0.8186], ["O", 0.1507, 0.9897, 0.9038], ["O", 0.1962, 0.0755, 0.8449], ["Hf", 0.3939, 0.3367, 0.8132], ["Hf", 0.991, 0.15, 0.8096], ["O", 0.4718, 0.983, 0.6766], ["Hf", 0.7114, 0.5241, 0.77], ["O", 0.6686, 0.827, 0.676], ["Hf", 0.0294, 0.831, 0.9348], ["O", 0.0022, 0.1515, 0.9074], ["O", 0.2658, 0.5989, 0.7843], ["Hf", 0.1754, 0.4948, 0.9346], ["O", 0.8526, 0.8692, 0.7223], ["O", 0.5196, 0.5113, 0.9571], ["O", 0.7945, 0.7205, 0.7826], ["O", 0.7277, 0.0543, 0.9038], ["Hf", 0.6742, 0.5228, 0.861], ["O", 0.7083, 0.5085, 0.906], ["O", 0.4805, 0.3269, 0.8537], ["O", 0.6512, 0.9917, 0.7193], ["Hf", 0.8992, 0.3254, 0.7467], ["Hf", 0.6563, 0.1865, 0.6999], ["O", 0.447, 0.8409, 0.8966], ["Hf", 0.9913, 0.9041, 0.8682], ["O", 0.3506, 0.6635, 0.6735], ["N", 0.8253, 0.3795, 0.7074], ["O", 0.5793, 0.6218, 0.8853], ["O", 0.9948, 0.0492, 0.6736], ["Hf", 0.7118, 0.6773, 0.7047], ["O", 0.6243, 0.1653, 0.8], ["Hf", 0.2238, 0.7442, 0.7592], ["O", 0.8312, 0.438, 0.7748], ["Hf", 0.271, 0.9738, 0.703], ["O", 0.4589, 0.1753, 0.7225], ["O", 0.666, 0.4456, 0.8144], ["O", 0.9502, 0.2958, 0.7913], ["O", 0.0034, 0.6711, 0.9065], ["Hf", 0.8551, 0.4866, 0.9298], ["Hf", 0.0521, 0.6124, 0.8641], ["O", 0.0146, 0.5067, 0.8243], ["O", 0.1721, 0.3348, 0.9568], ["O", 0.0551, 0.4559, 0.8962], ["Hf", 0.5786, 0.9608, 0.8092], ["O", 0.5898, 0.2916, 0.6718], ["Hf", 0.7702, 0.8417, 0.8133], ["O", 0.1496, 0.0312, 0.7283], ["O", 0.0114, 0.5001, 0.9579], ["O", 0.068, 0.5374, 0.673], ["O", 0.5408, 0.5224, 0.6738], ["O", 0.6808, 0.1922, 0.746], ["Hf", 0.3634, 0.1458, 0.8778], ["O", 0.1668, 0.8532, 0.6704], ["O", 0.2988, 0.1666, 0.6768], ["O", 0.9792, 0.9775, 0.7886], ["Hf", 0.8344, 0.0024, 0.9343], ["O", 0.0031, 0.9926, 0.9574], ["N", 0.4971, 0.9839, 0.9578], ["Hf", 0.1791, 0.4688, 0.821], ["O", 0.7573, 0.1895, 0.8508], ["O", 0.3968, 0.91, 0.7865], ["Hf", 0.1377, 0.189, 0.7051], ["O", 0.348, 0.5941, 0.9107], ["O", 0.8048, 0.7289, 0.8467], ["Hf", 0.5672, 0.0182, 0.8731], ["O", 0.8678, 0.8418, 0.9067], ["N", 0.5863, 0.8594, 0.8461], ["O", 0.8018, 0.3122, 0.9086], ["N", 0.4159, 0.0118, 0.8459], ["O", 0.5662, 0.7031, 0.7276], ["N", 0.6539, 0.8148, 0.9515], ["Hf", 0.2025, 0.5048, 0.6998], ["O", 0.4928, 0.4727, 0.7789], ["O", 0.091, 0.8038, 0.8499], ["O", 0.8396, 0.663, 0.9556]]}, "structure_after_r2scan": {"lattice_angstrom": [[9.567, 5.524, 0.0], [-9.567, 5.524, 0.0], [0.0, 0.0, 44.31]], "sites_fractional": [["Ga", 0.0075, 0.5049, 0.6327], ["Ga", 0.1667, 0.8386, 0.6305], ["Ga", 0.9997, 0.0075, 0.6334], ["Ga", 0.1661, 0.3358, 0.6311], ["Ga", 0.3346, 0.6708, 0.6316], ["Ga", 0.33, 0.1706, 0.6335], ["Ga", 0.5043, 0.5087, 0.6327], ["Ga", 0.6683, 0.8365, 0.6334], ["Ga", 0.496, 0.0022, 0.634], ["Ga", 0.6587, 0.3343, 0.6323], ["Ga", 0.8363, 0.669, 0.6332], ["Ga", 0.8281, 0.1687, 0.6318], ["N", 0.1696, 0.6722, 0.6173], ["N", 0.3348, 0.0078, 0.6182], ["N", 0.166, 0.1695, 0.6179], ["N", 0.3354, 0.5042, 0.6182], ["N", 0.5023, 0.8383, 0.619], ["N", 0.4947, 0.338, 0.618], ["N", 0.6715, 0.6722, 0.6185], ["N", 0.8317, 0.0029, 0.6183], ["N", 0.6609, 0.1688, 0.6182], ["N", 0.8345, 0.4996, 0.62], ["N", 0.9974, 0.8386, 0.6186], ["N", 0.9978, 0.3349, 0.6184], ["Ga", 0.1673, 0.6674, 0.5739], ["Ga", 0.3345, 0.0019, 0.5745], ["Ga", 0.1668, 0.1665, 0.5743], ["Ga", 0.3342, 0.5006, 0.5744], ["Ga", 0.5009, 0.8346, 0.5749], ["Ga", 0.4986, 0.3336, 0.5745], ["Ga", 0.6675, 0.6676, 0.5746], ["Ga", 0.8332, 0.9999, 0.5747], ["Ga", 0.6653, 0.1665, 0.5746], ["Ga", 0.8335, 0.4997, 0.5751], ["Ga", 0.9991, 0.8343, 0.5747], ["Ga", 0.9994, 0.3334, 0.5744], ["N", 0.0, 0.5, 0.5601], ["N", 0.1667, 0.8333, 0.5601], ["N", 0.0, 0.0, 0.5601], ["N", 0.1667, 0.3333, 0.5601], ["N", 0.3333, 0.6667, 0.5601], ["N", 0.3333, 0.1667, 0.5601], ["N", 0.5, 0.5, 0.5601], ["N", 0.6667, 0.8333, 0.5601], ["N", 0.5, 0.0, 0.5601], ["N", 0.6667, 0.3333, 0.5601], ["N", 0.8333, 0.6667, 0.5601], ["N", 0.8333, 0.1667, 0.5601], ["Ga", 0.0, 0.5, 0.516], ["Ga", 0.1667, 0.8333, 0.516], ["Ga", 0.0, 0.0, 0.516], ["Ga", 0.1667, 0.3333, 0.516], ["Ga", 0.3333, 0.6667, 0.516], ["Ga", 0.3333, 0.1667, 0.516], ["Ga", 0.5, 0.5, 0.516], ["Ga", 0.6667, 0.8333, 0.516], ["Ga", 0.5, 0.0, 0.516], ["Ga", 0.6667, 0.3333, 0.516], ["Ga", 0.8333, 0.6667, 0.516], ["Ga", 0.8333, 0.1667, 0.516], ["N", 0.1667, 0.6667, 0.5015], ["N", 0.3333, 1.0, 0.5015], ["N", 0.1667, 0.1667, 0.5015], ["N", 0.3333, 0.5, 0.5015], ["N", 0.5, 0.8333, 0.5015], ["N", 0.5, 0.3333, 0.5015], ["N", 0.6667, 0.6667, 0.5015], ["N", 0.8333, 1.0, 0.5015], ["N", 0.6667, 0.1667, 0.5015], ["N", 0.8333, 0.5, 0.5015], ["N", 0.0, 0.8333, 0.5015], ["N", 1.0, 0.3333, 0.5015], ["Ga", 0.1667, 0.6667, 0.4574], ["Ga", 0.3333, 1.0, 0.4574], ["Ga", 0.1667, 0.1667, 0.4574], ["Ga", 0.3333, 0.5, 0.4574], ["Ga", 0.5, 0.8333, 0.4574], ["Ga", 0.5, 0.3333, 0.4574], ["Ga", 0.6667, 0.6667, 0.4574], ["Ga", 0.8333, 1.0, 0.4574], ["Ga", 0.6667, 0.1667, 0.4574], ["Ga", 0.8333, 0.5, 0.4574], ["Ga", 0.0, 0.8333, 0.4574], ["Ga", 1.0, 0.3333, 0.4574], ["N", 0.0, 0.5, 0.4429], ["N", 0.1667, 0.8333, 0.4429], ["N", 0.0, 0.0, 0.4429], ["N", 0.1667, 0.3333, 0.4429], ["N", 0.3333, 0.6667, 0.4429], ["N", 0.3333, 0.1667, 0.4429], ["N", 0.5, 0.5, 0.4429], ["N", 0.6667, 0.8333, 0.4429], ["N", 0.5, 0.0, 0.4429], ["N", 0.6667, 0.3333, 0.4429], ["N", 0.8333, 0.6667, 0.4429], ["N", 0.8333, 0.1667, 0.4429], ["Ga", 0.0, 0.5, 0.3988], ["Ga", 0.1667, 0.8333, 0.3988], ["Ga", 0.0, 0.0, 0.3988], ["Ga", 0.1667, 0.3333, 0.3988], ["Ga", 0.3333, 0.6667, 0.3988], ["Ga", 0.3333, 0.1667, 0.3988], ["Ga", 0.5, 0.5, 0.3988], ["Ga", 0.6667, 0.8333, 0.3988], ["Ga", 0.5, 0.0, 0.3988], ["Ga", 0.6667, 0.3333, 0.3988], ["Ga", 0.8333, 0.6667, 0.3988], ["Ga", 0.8333, 0.1667, 0.3988], ["N", 0.1667, 0.6667, 0.3843], ["N", 0.3333, 1.0, 0.3843], ["N", 0.1667, 0.1667, 0.3843], ["N", 0.3333, 0.5, 0.3843], ["N", 0.5, 0.8333, 0.3843], ["N", 0.5, 0.3333, 0.3843], ["N", 0.6667, 0.6667, 0.3843], ["N", 0.8333, 1.0, 0.3843], ["N", 0.6667, 0.1667, 0.3843], ["N", 0.8333, 0.5, 0.3843], ["N", 0.0, 0.8333, 0.3843], ["N", 1.0, 0.3333, 0.3843], ["H", 0.3333, 1.0, 0.3613], ["H", 0.1667, 0.1667, 0.3613], ["H", 0.3333, 0.5, 0.3613], ["H", 0.5, 0.8333, 0.3613], ["H", 0.6667, 0.6667, 0.3613], ["H", 0.6667, 0.1667, 0.3613], ["H", 0.8333, 0.5, 0.3613], ["H", 0.0, 0.8333, 0.3613], ["H", 1.0, 0.3333, 0.3613], ["Ga", 0.0019, 0.498, 0.001], ["Ga", 0.1709, 0.831, 0.0021], ["Ga", 0.0011, 0.9965, 0.0013], ["Ga", 0.1672, 0.3284, 0.001], ["Ga", 0.329, 0.6603, 0.0051], ["Ga", 0.334, 0.1613, 0.0006], ["Ga", 0.5019, 0.496, 0.9987], ["Ga", 0.6657, 0.8273, 0.9972], ["Ga", 0.4983, 0.994, 0.9998], ["Ga", 0.6698, 0.3323, 0.0007], ["Ga", 0.8348, 0.6634, 0.9998], ["Ga", 0.8325, 0.1614, 1.0], ["N", 0.1638, 0.6624, 0.0168], ["N", 0.3353, 0.9973, 0.0156], ["N", 0.1659, 0.1633, 0.0151], ["N", 0.3348, 0.4936, 0.0148], ["N", 0.5015, 0.8273, 0.0148], ["N", 0.5017, 0.3307, 0.014], ["N", 0.6687, 0.6639, 0.0137], ["N", 0.8318, 0.9921, 0.0143], ["N", 0.6658, 0.1638, 0.0149], ["N", 0.8359, 0.4994, 0.0145], ["N", 0.0, 0.8297, 0.0146], ["N", 0.0012, 0.3304, 0.0145], ["Ga", 0.1656, 0.6662, 0.0599], ["Ga", 0.3342, 0.0001, 0.0589], ["Ga", 0.1664, 0.1662, 0.0589], ["Ga", 0.334, 0.4983, 0.0589], ["Ga", 0.5018, 0.8338, 0.0587], ["Ga", 0.5004, 0.3332, 0.0581], ["Ga", 0.667, 0.6671, 0.0578], ["Ga", 0.8324, 0.9983, 0.0582], ["Ga", 0.6663, 0.1662, 0.0585], ["Ga", 0.8337, 0.5003, 0.0586], ["Ga", 0.9995, 0.8327, 0.0586], ["Ga", 0.9999, 0.3327, 0.0585], ["N", 0.0, 0.5, 0.0731], ["N", 0.1667, 0.8333, 0.0731], ["N", 0.0, 0.0, 0.0731], ["N", 0.1667, 0.3333, 0.0731], ["N", 0.3333, 0.6667, 0.0731], ["N", 0.3333, 0.1667, 0.0731], ["N", 0.5, 0.5, 0.0731], ["N", 0.6667, 0.8333, 0.0731], ["N", 0.5, 0.0, 0.0731], ["N", 0.6667, 0.3333, 0.0731], ["N", 0.8333, 0.6667, 0.0731], ["N", 0.8333, 0.1667, 0.0731], ["Ga", 0.0, 0.5, 0.1172], ["Ga", 0.1667, 0.8333, 0.1172], ["Ga", 0.0, 0.0, 0.1172], ["Ga", 0.1667, 0.3333, 0.1172], ["Ga", 0.3333, 0.6667, 0.1172], ["Ga", 0.3333, 0.1667, 0.1172], ["Ga", 0.5, 0.5, 0.1172], ["Ga", 0.6667, 0.8333, 0.1172], ["Ga", 0.5, 0.0, 0.1172], ["Ga", 0.6667, 0.3333, 0.1172], ["Ga", 0.8333, 0.6667, 0.1172], ["Ga", 0.8333, 0.1667, 0.1172], ["N", 0.1667, 0.6667, 0.1317], ["N", 0.3333, 1.0, 0.1317], ["N", 0.1667, 0.1667, 0.1317], ["N", 0.3333, 0.5, 0.1317], ["N", 0.5, 0.8333, 0.1317], ["N", 0.5, 0.3333, 0.1317], ["N", 0.6667, 0.6667, 0.1317], ["N", 0.8333, 1.0, 0.1317], ["N", 0.6667, 0.1667, 0.1317], ["N", 0.8333, 0.5, 0.1317], ["N", 0.0, 0.8333, 0.1317], ["N", 1.0, 0.3333, 0.1317], ["Ga", 0.1667, 0.6667, 0.1758], ["Ga", 0.3333, 1.0, 0.1758], ["Ga", 0.1667, 0.1667, 0.1758], ["Ga", 0.3333, 0.5, 0.1758], ["Ga", 0.5, 0.8333, 0.1758], ["Ga", 0.5, 0.3333, 0.1758], ["Ga", 0.6667, 0.6667, 0.1758], ["Ga", 0.8333, 1.0, 0.1758], ["Ga", 0.6667, 0.1667, 0.1758], ["Ga", 0.8333, 0.5, 0.1758], ["Ga", 0.0, 0.8333, 0.1758], ["Ga", 1.0, 0.3333, 0.1758], ["N", 0.0, 0.5, 0.1903], ["N", 0.1667, 0.8333, 0.1903], ["N", 0.0, 0.0, 0.1903], ["N", 0.1667, 0.3333, 0.1903], ["N", 0.3333, 0.6667, 0.1903], ["N", 0.3333, 0.1667, 0.1903], ["N", 0.5, 0.5, 0.1903], ["N", 0.6667, 0.8333, 0.1903], ["N", 0.5, 0.0, 0.1903], ["N", 0.6667, 0.3333, 0.1903], ["N", 0.8333, 0.6667, 0.1903], ["N", 0.8333, 0.1667, 0.1903], ["Ga", 0.0, 0.5, 0.2345], ["Ga", 0.1667, 0.8333, 0.2345], ["Ga", 0.0, 0.0, 0.2345], ["Ga", 0.1667, 0.3333, 0.2345], ["Ga", 0.3333, 0.6667, 0.2345], ["Ga", 0.3333, 0.1667, 0.2345], ["Ga", 0.5, 0.5, 0.2345], ["Ga", 0.6667, 0.8333, 0.2345], ["Ga", 0.5, 0.0, 0.2345], ["Ga", 0.6667, 0.3333, 0.2345], ["Ga", 0.8333, 0.6667, 0.2345], ["Ga", 0.8333, 0.1667, 0.2345], ["N", 0.1667, 0.6667, 0.2489], ["N", 0.3333, 1.0, 0.2489], ["N", 0.1667, 0.1667, 0.2489], ["N", 0.3333, 0.5, 0.2489], ["N", 0.5, 0.8333, 0.2489], ["N", 0.5, 0.3333, 0.2489], ["N", 0.6667, 0.6667, 0.2489], ["N", 0.8333, 1.0, 0.2489], ["N", 0.6667, 0.1667, 0.2489], ["N", 0.8333, 0.5, 0.2489], ["N", 0.0, 0.8333, 0.2489], ["N", 1.0, 0.3333, 0.2489], ["H", 0.3333, 1.0, 0.2719], ["H", 0.1667, 0.1667, 0.2719], ["H", 0.3333, 0.5, 0.2719], ["H", 0.5, 0.8333, 0.2719], ["H", 0.6667, 0.6667, 0.2719], ["H", 0.6667, 0.1667, 0.2719], ["H", 0.8333, 0.5, 0.2719], ["H", 0.0, 0.8333, 0.2719], ["H", 1.0, 0.3333, 0.2719], ["O", 0.3238, 0.2662, 0.9017], ["Hf", 0.9121, 0.2379, 0.8829], ["Hf", 0.8335, 0.0265, 0.7022], ["Hf", 0.4636, 0.7968, 0.9401], ["Hf", 0.4435, 0.6172, 0.7641], ["O", 0.1213, 0.7845, 0.7248], ["O", 0.3089, 0.1538, 0.9606], ["O", 0.3726, 0.1554, 0.7918], ["O", 0.3844, 0.9186, 0.7316], ["O", 0.5595, 0.7745, 0.7894], ["O", 0.8347, 0.4701, 0.8588], ["O", 0.784, 0.1449, 0.6719], ["O", 0.2053, 0.2992, 0.8026], ["O", 0.7049, 0.3394, 0.9591], ["O", 0.1602, 0.8204, 0.9615], ["Hf", 0.802, 0.348, 0.8177], ["O", 0.8454, 0.6564, 0.6751], ["N", 0.1215, 0.8158, 0.7841], ["Hf", 0.1884, 0.1736, 0.9325], ["O", 0.3883, 0.5078, 0.8354], ["O", 0.0766, 0.5288, 0.7343], ["O", 0.8588, 0.6557, 0.7359], ["O", 0.2399, 0.6175, 0.8546], ["Hf", 0.6568, 0.155, 0.9391], ["Hf", 0.4726, 0.3541, 0.7], ["O", 0.1714, 0.3498, 0.6722], ["O", 0.3368, 0.6667, 0.73], ["O", 0.9184, 0.9884, 0.843], ["O", 0.6138, 0.4868, 0.7289], ["Hf", 0.0022, 0.8647, 0.7556], ["Hf", 0.4909, 0.8252, 0.7035], ["O", 0.0431, 0.2856, 0.8471], ["O", 0.7746, 0.0097, 0.8008], ["Hf", 0.4375, 0.6619, 0.8692], ["O", 0.5124, 0.1219, 0.9016], ["N", 0.9801, 0.2081, 0.7245], ["Hf", 0.9569, 0.5931, 0.7036], ["N", 0.8174, 0.1362, 0.9589], ["Hf", 0.6597, 0.6329, 0.9296], ["O", 0.3115, 0.383, 0.7191], ["Hf", 0.4906, 0.1065, 0.7633], ["O", 0.3021, 0.6477, 0.9637], ["Hf", 0.252, 0.9555, 0.8173], ["O", 0.1507, 0.9859, 0.9045], ["O", 0.2015, 0.0676, 0.8462], ["Hf", 0.3998, 0.3382, 0.8131], ["Hf", 0.988, 0.1418, 0.8086], ["O", 0.4718, 0.9855, 0.6761], ["Hf", 0.7166, 0.5351, 0.7712], ["O", 0.671, 0.8308, 0.6759], ["Hf", 0.0297, 0.8257, 0.9349], ["O", 0.0065, 0.1537, 0.908], ["O", 0.263, 0.5934, 0.7842], ["Hf", 0.1744, 0.488, 0.9354], ["O", 0.8562, 0.8747, 0.7223], ["O", 0.5239, 0.5078, 0.9578], ["O", 0.7946, 0.7311, 0.7849], ["O", 0.7321, 0.0471, 0.9034], ["Hf", 0.6747, 0.512, 0.8621], ["O", 0.7131, 0.5028, 0.9069], ["O", 0.4821, 0.3183, 0.8539], ["O", 0.6541, 0.9965, 0.7187], ["Hf", 0.9031, 0.3328, 0.7467], ["Hf", 0.663, 0.1953, 0.6997], ["O", 0.4522, 0.8317, 0.8968], ["Hf", 0.9941, 0.8935, 0.8681], ["O", 0.3522, 0.6672, 0.6734], ["N", 0.8289, 0.3874, 0.7078], ["O", 0.5781, 0.6104, 0.8864], ["O", 0.998, 0.0553, 0.6736], ["Hf", 0.714, 0.6827, 0.7055], ["O", 0.6271, 0.1637, 0.7993], ["Hf", 0.2235, 0.7443, 0.7591], ["O", 0.8324, 0.4423, 0.7755], ["Hf", 0.2749, 0.977, 0.7024], ["O", 0.4629, 0.18, 0.7223], ["O", 0.6655, 0.4458, 0.815], ["O", 0.9419, 0.2875, 0.7913], ["O", 0.0047, 0.6717, 0.9054], ["Hf", 0.8652, 0.4794, 0.9274], ["Hf", 0.0533, 0.6077, 0.8631], ["O", 0.0178, 0.5036, 0.8237], ["O", 0.174, 0.3301, 0.9575], ["O", 0.0435, 0.4536, 0.8987], ["Hf", 0.5723, 0.9585, 0.8101], ["O", 0.5939, 0.2977, 0.6718], ["Hf", 0.7451, 0.8269, 0.8192], ["O", 0.1558, 0.0368, 0.7273], ["O", 0.0129, 0.4979, 0.9587], ["O", 0.0685, 0.5413, 0.6731], ["O", 0.5419, 0.5255, 0.674], ["O", 0.6853, 0.1967, 0.7457], ["Hf", 0.3638, 0.1403, 0.878], ["O", 0.1648, 0.8527, 0.6706], ["O", 0.3035, 0.171, 0.6764], ["O", 0.0159, 0.0102, 0.7837], ["Hf", 0.8358, 0.996, 0.9339], ["O", 0.0035, 0.9891, 0.9579], ["N", 0.4969, 0.9755, 0.9578], ["Hf", 0.1813, 0.4637, 0.8211], ["O", 0.7534, 0.1774, 0.8505], ["O", 0.3971, 0.9111, 0.7857], ["Hf", 0.1417, 0.1945, 0.7055], ["O", 0.3441, 0.5833, 0.9113], ["O", 0.8056, 0.7187, 0.8493], ["Hf", 0.5683, 0.0102, 0.8737], ["O", 0.8681, 0.838, 0.9074], ["N", 0.5906, 0.8459, 0.8464], ["O", 0.7928, 0.2986, 0.9077], ["N", 0.422, 0.9978, 0.8441], ["O", 0.5699, 0.7101, 0.728], ["N", 0.6553, 0.8098, 0.9522], ["Hf", 0.2032, 0.5097, 0.6996], ["O", 0.4973, 0.4776, 0.7795], ["O", 0.0959, 0.7986, 0.8494], ["O", 0.8427, 0.6599, 0.956]]}, "definitions": "The barrier for holes is the channel's valence edge less the insulator's, and that for electrons is the insulator's conduction edge less the channel's. By our own rule, the glass's valence edge passes over one filled level for every 20 anions, which in oxides usually puts it 0.2 to 0.7 eV under the highest, and with nitrogen can put it further. Its conduction edge passes over up to as many empty levels that are spread over fewer than ten atoms.", "run_times": ["r²SCAN and HSE06 on the channel's crystal (4 atoms): 11 s on 16 vCPUs (Intel Xeon).", "melt, quench and vibrations of the glass with PET-MAD, 6 runs (99 atoms): 1,754 to 2,446 s each on 4 vCPUs (AMD EPYC).", "r²SCAN relaxation of the glass in the DFT code, 6 runs (99 atoms): 129 to 827 s each on 16 vCPUs (AMD EPYC, Intel Xeon).", "levels of the glass in the DFT code, once with HSE06 and twice with dielectric-dependent PBE0, 6 runs (99 atoms): 423 to 873 s each on 16 vCPUs (AMD EPYC, Intel Xeon).", "melt and quench of the insulator on the channel with PET-MAD, 10 runs (284 atoms): 1,059 to 1,994 s each on 16 vCPUs (AMD EPYC).", "r²SCAN relaxation of the stack in the DFT code, 10 runs (374 atoms): 414 to 840 s each on 16 vCPUs (AMD EPYC, Intel Xeon)."]}